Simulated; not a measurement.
{"formula": "BaHBr", "space_group": "P4/nmm", "property": "lattice thermal conductivity", "of": {"temperature_K": 600}, "method": {"name": "the phonons' Boltzmann equation with three-phonon, four-phonon and isotope scattering, and wave-like tunnelling between branches, on forces from r²SCAN+rVV10", "program": "The DFT code, phono3py 4.13 and FourPhonon 1.3, with our own scripts for the force constants", "known_error": "In our test of r²SCAN near 300 K on 7 crystals with such strongly damped phonons, it was typically a factor of 1.4 from the measured value, and mostly too low. None of those was a metal or a magnet, or held hydrogen."}, "notes": ["The conductivity is a mean over directions, for the perfect lattice as it is at 0 K, whether or not that survives to this temperature.", "The force constants were fitted to the forces in 108 randomly displaced supercells, with Born charges found by perturbation theory with r²SCAN.", "The strongest bonds set the cubic forces' share, which says little of a loosely held atom.", "The carriers' medians are weighted by the heat that each mode carries, and that of the free path needn't be the product of the other two. These medians follow whichever modes still carry the heat, so more scattering can raise them.", "Branches are counted from the lowest at each wavevector.", "The phonons' mesh has 2,025 wavevectors, and a listed mode's share of the heat is that of all its equivalent wavevectors together. The modes nearest Γ also stand for the longer waves that the mesh misses, so their shares, and those of the lowest frequencies, depend on the mesh. The four-phonon rates are sampled at random, so the lifetime and share of a mode that is scattered mostly that way can be far off.", "Tunnelling between branches is in the conductivity, and is left out of the shares of the heat and of the medians.", "Hydrogen's zero-point motion is large, and its effect on the force constants is left out. In our test, r²SCAN gave LiH 1.5 times its measured conductivity, and NaH 3 times a pressed pellet's.", "Wavevectors q are in the reciprocal axes of the conventional cell.", "The remaining notes are on the crystal's structure and ground state.", "The gap in r²SCAN+rVV10 is typically 20 to 30% too narrow, by our tests."], "caution": "Some of these results are doubtful; see the notes after them.", "values": {"conductivity_W_per_m_K": 1.5, "conductivity_by_axis_W_per_m_K": {"a": 1.7, "b": 1.7, "c": 1.1}, "isotopically_pure_conductivity_W_per_m_K": 1.5, "conductivity_in_100_nm_grains_W_per_m_K": 1.3, "conductivity_by_axis_within_one_100_nm_grain_W_per_m_K": {"a": 1.5, "b": 1.5, "c": 1.0}, "frequency_below_which_heat_is_carried_in_100_nm_grains_cm-1": {"50%": 57, "90%": 100}, "percent_of_heat_by_the_lowest_three_branches_in_100_nm_grains": 69, "lattice_thermal_diffusivity_mm2_per_s": 0.99, "isochoric_heat_capacity_MJ_per_m3_K": 1.52, "heat_carriers": {"median_free_path_nm": 7.3, "median_speed_km_per_s": 1.7, "median_lifetime_ps": 4.4, "percent_of_heat_capacity_that_carries_half_the_heat": 3.7}, "frequency_below_which_heat_is_carried_cm-1": {"50%": 54, "90%": 98}, "percent_of_heat_by_frequency_cm-1": {"0 to 20": 15, "20 to 40": 19, "40 to 60": 25, "60 to 80": 22, "80 to 100": 11, "100 to 120": 6, "over 120": 3}, "percent_of_heat_by_branch": {"1": 23, "2": 22, "3": 28, "4": 5, "5": 5, "6": 3, "7 to 18": 13}, "modes_that_carry_the_most_heat": [{"branch": 3, "at": "q = (1/15, 0, 0)", "equivalent_wavevectors": 4, "frequency_cm-1": 18, "speed_km_per_s": 3.6, "lifetime_ps": 36, "percent_of_heat": 3.4}, {"branch": 3, "at": "q = (1/15, 0, 1/9)", "equivalent_wavevectors": 8, "frequency_cm-1": 24, "speed_km_per_s": 3.4, "lifetime_ps": 14, "percent_of_heat": 2.1}, {"branch": 2, "at": "q = (1/15, 1/15, 0)", "equivalent_wavevectors": 4, "frequency_cm-1": 14, "speed_km_per_s": 2.0, "lifetime_ps": 76, "percent_of_heat": 2.0}, {"branch": 1, "at": "q = (1/15, 0, 0)", "equivalent_wavevectors": 4, "frequency_cm-1": 10, "speed_km_per_s": 2.0, "lifetime_ps": 47, "percent_of_heat": 1.4}, {"branch": 2, "at": "q = (1/15, 1/15, 1/9)", "equivalent_wavevectors": 8, "frequency_cm-1": 18, "speed_km_per_s": 2.0, "lifetime_ps": 30, "percent_of_heat": 1.4}, {"branch": 3, "at": "q = (2/15, 1/15, 1/9)", "equivalent_wavevectors": 16, "frequency_cm-1": 43, "speed_km_per_s": 3.4, "lifetime_ps": 4.9, "percent_of_heat": 1.1}, {"branch": 1, "at": "q = (1/15, 0, 1/9)", "equivalent_wavevectors": 8, "frequency_cm-1": 12, "speed_km_per_s": 1.6, "lifetime_ps": 30, "percent_of_heat": 1.1}, {"branch": 3, "at": "q = (2/15, 0, 1/9)", "equivalent_wavevectors": 8, "frequency_cm-1": 39, "speed_km_per_s": 3.4, "lifetime_ps": 7.8, "percent_of_heat": 0.9}], "heat_capacity_weighted_anharmonic_linewidth_percent_of_frequency": 7.3, "cubic_forces_at_classical_thermal_displacements_percent_of_harmonic": 29, "four_phonon_percent_of_heat_carrying_phonons_scattering": 26, "tunnelling_percent_of_conductivity": 11}, "structure": {"origin_choice": 2, "cell": {"a": 4.52, "c": 7.32}, "sites": [["Ba", "2c", 0.25, 0.25, 0.1943], ["H", "2a", 0.75, 0.25, 0], ["Br", "2c", 0.25, 0.25, 0.6568]], "relaxed_in": "r²SCAN+rVV10", "starting_structure": "a measured one from the Crystallography Open Database"}, "ground_state": {"method": "r²SCAN+rVV10", "program": "dft", "energy_above_hull_meV_per_atom": 0, "magnetic_order": "none"}, "notes_on_the_results": {"notes": ["The conductivity would be 54% higher without four-phonon scattering, and unchanged in the relaxation-time approximation. The rise without four-phonon scattering is more than those collisions' share suggests, partly since it rests on modes with little other scattering, which are sampled coarsely.", "Our own correction for the longest sound waves, which phono3py's mesh samples poorly, gives 6% of the conductivity.", "The grains' walls are taken to scatter every phonon. The conductivity in grains includes 0.16 W/(m K) of tunnelling, which was calculated again with the walls' scattering added to the modes' widths. The values by axis within one grain include tunnelling.", "Tunnelling isn't calculated again for the mean values without four-phonon scattering and with one isotope of each element, but is held at 0.16 W/(m K).", "By the fitted force constants, the lowest optical mode at Γ is 72 cm⁻¹, moving the atoms mostly perpendicular to c, with 61% of its kinetic energy on Ba and 39% on Br; and the lowest mode of the waves that double the cell, at Z, is 34 cm⁻¹, moving the atoms mostly perpendicular to c, with 76% of its kinetic energy on Ba and 24% on Br. Under 40 cm⁻¹ the fit can be off by tens of cm⁻¹, and can hide a weak instability. A mode can be low because its atoms are heavy, so these shares needn't show which atom is held most loosely.", "At 600 K its phonons are strongly damped. Heat then also shifts their frequencies, which is left out, and can change the value by a third or more.", "A separate calculation of its harmonic spectrum, by frozen waves, found no imaginary mode at its own wavevectors."]}, "run_times": {"this_property": ["Drawing of randomly displaced supercells: 1 s on 4 vCPUs (Intel Xeon).", "r²SCAN+rVV10 single point, 112 runs: from 6 s (18 atoms, 2×2×2 k-mesh) to 20 s (30 atoms, 2×2×2 k-mesh) on 4 vCPUs, summing to 23 min.", "r²SCAN DFPT permittivity and Born charges with their ground state (6 atoms, 64 k-points, further k-points of its own for the field's response): 10 s on 4 vCPUs (AMD EPYC).", "phono3py and FourPhonon, phonon Boltzmann transport with three-phonon scattering and randomly sampled four-phonon processes, after a fit of force constants to given forces (6 atoms, 2,025 three-phonon q-points): 3.9 min on 16 vCPUs (AMD EPYC).", "Together these used 2.6 vCPU-hours."]}}